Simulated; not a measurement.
{"property": "binding of a point defect to a dislocation", "host": "GaAs", "host_structure": "zinc-blende", "dislocation": "Lomer edge dislocation", "burgers_vector": "1/2⟨110⟩, 4.01 Å long", "line": "⟨110⟩", "glide_plane": "{001}", "core": "As core", "form": "5/7 ring (rings as seen along the line)", "defect": "interstitial Cu", "series": ["Interstitials at the Lomer edge dislocation (As core) in GaAs, by defect", "Interstitial Cu at the dislocations of GaAs, by dislocation"], "definition": "The defect's energy in the perfect crystal less that at its best place found at the core, each over the same cell without it, so that a positive value means attraction. The defect is defined by the atoms added and removed, and may take any shape. The main value has the Fermi level 47% of the way up each method's own gap, which is about as near to the middle as the clean cores stay neutral in HSE06, and on each side the charge that HSE06 makes stable there, among those found. The cores' own bands keep their filling.", "cell": "A periodic cell of 560 atoms, 16.0 Å long along the line, has two straight dislocations of opposite sign. Each lies 20 Å from the nearest other, and the cell was strained to cancel its mean stress, except along the line. The two cores are chemically unlike, and can carry opposite charges, which shifts each one's electrostatic potential. One dislocation takes the defect.", "method": "Plane-wave PAW DFT in our DFT code, at 0 K, with no vibrations or spin–orbit coupling. Every run has a cutoff of 330 eV (the middle of its fade, and below the program's default for many elements), with our DFT code's larger frozen core for As, and Gaussian smearing of 0.01 eV. r²SCAN relaxed the structures, at its own lattice. The values in HSE06 and a dielectric-dependent r²SCAN hybrid (8.6% exact exchange, which is 1/ε∞ in r²SCAN) are single points on those. Each supercell's energy follows our DFT code's search for lower electronic states, magnetic ones included. The reference is a perfect supercell of 576 atoms with the same length along the line. Forces are under 0.02 eV/Å, at the k-point (¼, ¼, ¼). Charged cells have Kumagai and Oba's correction, with r²SCAN's static permittivity (a mean of 13.7), and the two cells are aligned by the potential at the atoms farthest from the cores. A charge counts only where our own test finds its carriers bound to the defect, and not spread through the cell or along a core. A carrier that only a hybrid's own relaxation would trap is missed.", "search": "At the core the learned potential PET-MAD made 96 relaxations, from unlike hollows and other places and from random leaps. At each charge of the main search another learned potential relaxed 76 starts. In 224 more in all, the interstitial had changed places with a near atom. DFT relaxed 25 structures: the lowest of those, and at other charges its own lowest and some with a bond opened. The perfect crystal was searched likewise, with 13 in DFT.", "known_errors": "This kind of calculation missed its small check against measurements. In Si, r²SCAN binds neutral O 44% and neutral B 90% more strongly than measured, and neutral Au 53% more weakly, though measurements average over sites. A weaker check of sites, mostly against images of nitride alloys, passed with 9 of 10: in eight cases in GaN, AlN and diamond (four from one experiment) r²SCAN puts the solute on the observed side of the core, as its size alone would, and in GaN it picks the dislocation that gathers more Al, but not the one that gathers more Mg. Binding energies in other hosts, and the charge levels, are unchecked. In 15 repeats, a cell with 1.8 times the atoms changed r²SCAN's binding by 0.025 eV (3%) on average, and by up to 0.08 eV (20%) for a charged dopant in GaAs. In 5, a longer line changed it by 0.016 eV (1%) on average. In 29 random cases, two searches from different seeds, one twice as wide and neither with exchanges of atoms, gave main values within 0.05 eV in 25. For a vacancy and an interstitial in SiC they differed by 0.6 and 0.7 eV (19 and 66%). In 6 cases the energy at some charge differed by over 0.1 eV, so the other charges and the levels are less sure. On 67 bindings in 14 semiconductors, r²SCAN in VASP differed by 0.024 eV (2%) on average, and at most by 0.18 eV (43%), for Cu in InP. That leaves out five in which VASP ended in another spin state, and those in which it gave no value. In 58 tests of r²SCAN, PBEsol and RPBE on small cells, these settings gave forces within 0.5% of those at 600 eV with the default cores.", "doubts": ["A charged defect's binding here includes the electrostatic potential of a charged line, which depends on the distance to the other core, and in a real crystal on its screening.", "Some of these results are doubtful; see the notes after them."], "charge": {"at_the_core": -1, "in_the_perfect_crystal": 1}, "binding_energy_eV": {"r²SCAN": 0.42, "HSE06": 0.24, "dielectric-dependent r²SCAN hybrid": 0.36}, "by_charge": {"+3": {"r²SCAN at the core": "not calculated", "r²SCAN in the perfect crystal": "leaves holes in a band"}, "+1": {"r²SCAN at the core": "4 As + 4 Ga at 2.50–3.10 Å, 0.0 μB", "r²SCAN in the perfect crystal": "4 As + 6 Ga at 2.49–2.91 Å, 0.0 μB", "binding_eV": {"r²SCAN": 0.15, "HSE06": 0.1}}, "0": {"r²SCAN at the core": "3 As + 3 Ga at 2.39–2.94 Å, 1.0 μB", "r²SCAN in the perfect crystal": "4 Ga + 3 As at 2.46–2.84 Å, 1.0 μB, and metastable, as freeing carriers to a band gains 0.54 eV"}, "−1": {"r²SCAN at the core": "3 As + 1 Ga at 2.35–2.47 Å, 0.0 μB", "r²SCAN in the perfect crystal": "4 As + 1 Ga at 2.28–2.52 Å, 0.0 μB, and metastable, as freeing carriers to a band gains 0.47 eV"}, "−2": {"r²SCAN at the core": "3 As + 1 Ga at 2.35–2.48 Å, 1.0 μB, but not stable while the clean core is neutral, so the core itself may hold these carriers", "r²SCAN in the perfect crystal": "not calculated"}, "−3": {"r²SCAN at the core": "3 As + 1 Ga at 2.36–2.50 Å, 0.0 μB, but not stable while the clean core is neutral, so the core itself may hold these carriers", "r²SCAN in the perfect crystal": "leaves electrons in a band"}}, "charge_levels": {"about": "Transitions between the charges that count, in eV above the perfect crystal's valence edge, so with no shallow, hydrogen-like ones. HSE06 has only the charges that r²SCAN makes stable in or near its gap, at the core or in the crystal. The core's are given only within the window in which the clean core stays neutral, as judged by the clean array's bands and by opening a bond to trap two carriers.", "r²SCAN": {"crystal's_gap": 0.96, "in_the_perfect_crystal": "none found", "window": [0.24, 0.37], "at_the_core": {"+1/−1": 0.31}, "binding_eV_with_the_Fermi_level_at_the_window's_ends": [0.15, 0.26]}, "HSE06": {"crystal's_gap": 1.36, "in_the_perfect_crystal": "none found", "window": [0.28, 0.69], "at_the_core": {"+1/−1": 0.57}, "binding_eV_with_the_Fermi_level_at_the_window's_ends": [0.1, 0.34]}}, "structures_in_r²SCAN": {"about": "Of the main states. Atoms are given in Å from the guest, with z along the line, and at the core y normal to {001}. The crystal's nearest neighbours are 2.45 Å apart. An interstitial's clean site is the six nearest atoms of the clean cell. A Löwdin charge depends on its basis, and suits only a comparison of the two places.", "clean_core": {"period_ang": 4.01, "in_8.02_ang_of_line": {"rings_of_3_4_5_or_7_atoms": {"5": 4, "7": 4}, "atoms_without_their_four_usual_neighbours": {"As bonded to 1 As and 3 Ga": 4}}, "shortest_and_longest_bonds_ang": {"Ga–As": [2.36, 2.66], "As–As": [2.49, 2.49]}, "least_and_greatest_bond_angle_deg": [93, 127]}, "at_the_core": {"ang_from_the_core's_middle": 3.7, "side": "away from the extra half-plane (stretched)", "clean_site's_Voronoi_volume_percent_over_the_crystal's": 11.6, "electron's_potential_energy_at_the_clean_site_over_the_far_atoms'_eV": -0.49, "nearest_atoms": "3 As + 1 Ga at 2.35–2.47 Å", "host_atoms_that_moved_over_0.3_bonds": 1, "Lowdin_charge_e": 0.72, "moment_added_to_the_cell_muB": 0.0, "charge_correction_eV": 0.05, "atoms": ["Cu 0.00 0.00 0.00", "As 0.62 -1.16 1.94", "As 0.63 -1.16 -1.99", "As -1.77 1.68 -0.02", "Ga 0.83 1.77 -1.51", "Ga -1.37 -2.68 2.01", "As 3.16 1.79 -0.08", "Ga -1.39 -2.68 -2.05", "Ga -3.73 0.19 -0.03", "Ga 0.65 0.30 3.93", "Ga 0.65 0.34 -4.01", "Ga -2.09 3.10 1.96", "As -3.51 -1.27 1.97", "Ga 2.66 -2.63 1.97", "Ga -2.11 3.09 -2.03", "As -3.52 -1.26 -2.04", "Ga 2.69 -2.64 -2.04", "As -1.36 -4.16 -0.03"]}, "in_the_perfect_crystal": {"nearest_atoms": "4 As + 6 Ga at 2.49–2.91 Å", "host_atoms_that_moved_over_0.3_bonds": 0, "Lowdin_charge_e": 0.84, "moment_added_to_the_cell_muB": 0.0, "charge_correction_eV": 0.05, "atoms": ["Cu 0.00 0.00 0.00", "As -0.02 -2.49 0.00", "As 2.35 0.85 0.00", "As -1.20 0.85 -2.04", "As -1.20 0.85 2.04", "Ga 2.33 -1.65 0.00", "Ga -1.20 -1.65 -2.03", "Ga 1.16 1.68 -2.03", "Ga -1.19 -1.65 2.04", "Ga 1.16 1.68 2.04", "Ga -2.37 1.68 0.00"]}}, "notes_on_the_results": {"doubts": ["In r²SCAN the clean cell would itself take up charge at that Fermi level, so the neutral line isn't the true reference there.", "So whatever happens over about 5 Å from a core may owe more to the cell than to a lone dislocation."]}, "run_times": ["r²SCAN relaxation of the host alone in the dipole's cell, with a search for lower electronic states, in our DFT code (560 atoms): 49 s on one H200.", "a search of a defect's sites and shapes, with the learned potential PET-MAD, 2 runs (560 to 576 atoms): 337 to 460 s each on 16 vCPUs (AMD EPYC).", "r²SCAN relaxation of the defect in the dipole's cell, with a search for lower electronic states, in our DFT code, 21 runs (561 atoms): 59 to 164 s each on one H200.", "r²SCAN relaxation of the defect in the dipole's cell, with a search for lower electronic states, in our DFT code, 4 runs (561 atoms): 66 to 95 s each on one H100.", "relaxations with a learned potential, and not DFT, 17 runs (561 to 577 atoms): 7 to 24 s each on one shared H100.", "r²SCAN relaxation of the host after the guest has left, in the dipole's cell, with a search for lower electronic states, in our DFT code, 3 runs (560 atoms): 69 to 74 s each on one H200.", "HSE06 single point of the defect in the dipole's cell, with a search for lower electronic states, in our DFT code, 3 runs (561 atoms): 100 to 121 s each on one H200.", "HSE06 single point of the host alone in the dipole's cell, with a search for lower electronic states, in our DFT code (560 atoms): 83 s on one H200.", "HSE06 single point of the defect in the dipole's cell, with a search for lower electronic states, in our DFT code, 2 runs (561 atoms): 108 to 118 s each on one H100.", "r²SCAN relaxation of carriers that the clean core traps, in the dipole's cell, with a search for lower electronic states, in our DFT code (560 atoms): 52 s on one H100.", "r²SCAN relaxation of carriers that the clean core traps, in the dipole's cell, with a search for lower electronic states, in our DFT code (560 atoms): 59 s on one H200.", "dielectric-dependent r²SCAN hybrid single point of the defect in the dipole's cell, with a search for lower electronic states, in our DFT code (561 atoms): 141 s on one H100.", "dielectric-dependent r²SCAN hybrid single point of the host alone in the dipole's cell, with a search for lower electronic states, in our DFT code (560 atoms): 116 s on one H200.", "r²SCAN relaxation of the host alone in the perfect supercell, with a search for lower electronic states, in our DFT code (576 atoms): 41 s on one H100.", "r²SCAN relaxation of the defect in the perfect supercell, with a search for lower electronic states, in our DFT code, 11 runs (577 atoms): 60 to 178 s each on one H200.", "r²SCAN relaxation of the defect in the perfect supercell, with a search for lower electronic states, in our DFT code, 2 runs (577 atoms): 126 to 195 s each on one H100.", "HSE06 single point of the defect in the perfect supercell, with a search for lower electronic states, in our DFT code (577 atoms): 119 s on one H100.", "HSE06 single point of the host alone in the perfect supercell, with a search for lower electronic states, in our DFT code (576 atoms): 87 s on one H200.", "HSE06 single point of the defect in the perfect supercell, with a search for lower electronic states, in our DFT code (577 atoms): 113 s on one H200.", "dielectric-dependent r²SCAN hybrid single point of the defect in the perfect supercell, with a search for lower electronic states, in our DFT code (577 atoms): 131 s on one H200.", "dielectric-dependent r²SCAN hybrid single point of the host alone in the perfect supercell, with a search for lower electronic states, in our DFT code (576 atoms): 114 s on one H200."]}